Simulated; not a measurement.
{"formula": "Bi2Ge3O9", "space_group": "P6_3/m", "property": "formation and cohesive energy", "units": {"formation energy": "eV per atom", "cohesive energy": "eV per atom"}, "notes": ["The measured volume is a single paper's, mostly at room temperature, and other papers' can differ from it by 1 or 2%.", "These energies are for 0 K, without zero-point motion, and without spin–orbit coupling unless their method names it.", "The starting structure is a measured one from the Crystallography Open Database, with 28 atoms in the primitive cell.", "A method without structure_from relaxed the crystal itself. Its time sums all of its runs on this crystal, with any search of magnetic orders. A method with structure_from starts from that ground state, whose runs its time leaves out, and so does one with relaxed_again_from, which then relaxes the crystal by its own method. Runs on elements and free atoms, which many crystals share, are mostly left out too. Machines differ, so like runs' times can differ severalfold. K-points are counted before symmetry."], "calculated": {"the local density approximation": [{"method": "LDA", "program": "our DFT code", "notes": ["Its PAW files were made for PBE, and in tests two programs' LDA formation energies typically differed by 0.01 eV per atom, and by 0.02 in oxides."], "values": {"formation energy": -1.783}, "volume_above_measured_percent": -4.2, "vCPU_hours": 0.2, "longest_run": "Our DFT code, LDA single point with band energies (28 atoms, 48 k-points, bands at 38 k-points): 14 s on 16 vCPUs (AMD EPYC)"}], "GGAs": [{"method": "BLYP", "program": "our DFT code", "values": {"formation energy": -1.511}, "volume_above_measured_percent": 12.5, "vCPU_hours": 0.15, "longest_run": "Our DFT code, BLYP single point (28 atoms, 48 k-points, spin-polarised): 14 s on 4 vCPUs (AMD EPYC)"}, {"method": "PBE", "program": "our DFT code", "values": {"formation energy": -1.499}, "volume_above_measured_percent": 7.0, "vCPU_hours": 0.13, "longest_run": "Our DFT code, PBE single point (28 atoms, 48 k-points, spin-polarised): 13 s on 4 vCPUs (AMD EPYC)"}, {"method": "PBEsol", "program": "our DFT code", "values": {"formation energy": -1.564}, "volume_above_measured_percent": 0.4, "vCPU_hours": 0.14, "longest_run": "Our DFT code, PBEsol single point (28 atoms, 48 k-points, spin-polarised): 24 s on 4 vCPUs (Intel Xeon)"}, {"method": "revPBE", "program": "our DFT code", "values": {"formation energy": -1.379}, "volume_above_measured_percent": 13.0, "vCPU_hours": 0.18, "longest_run": "Our DFT code, revPBE single point (28 atoms, 48 k-points, spin-polarised): 23 s on 4 vCPUs (Intel Xeon)"}, {"method": "RPBE", "program": "our DFT code", "values": {"formation energy": -1.38}, "volume_above_measured_percent": 15.3, "vCPU_hours": 0.15, "longest_run": "Our DFT code, RPBE single point (28 atoms, 48 k-points, spin-polarised): 24 s on 4 vCPUs (Intel Xeon)"}], "GGAs with dispersion forces": [{"method": "BEEF-vdW", "program": "VASP 6.6.1", "values": {"formation energy": -1.518}, "volume_above_measured_percent": 8.8}, {"method": "optB86b-vdW", "program": "VASP 6.6.1", "values": {"formation energy": -1.623}, "volume_above_measured_percent": 1.1}, {"method": "optB88-vdW", "program": "VASP 6.6.1", "values": {"formation energy": -1.654}, "volume_above_measured_percent": 2.3}, {"method": "PBE+D3", "program": "our DFT code", "values": {"formation energy": -1.544}, "volume_above_measured_percent": 2.3, "vCPU_hours": 0.12, "longest_run": "Our DFT code, PBE+D3 single point (28 atoms, 48 k-points, spin-polarised): 14 s on 4 vCPUs (AMD EPYC)"}, {"method": "rev-vdW-DF2", "program": "VASP 6.6.1", "values": {"formation energy": -1.605}, "volume_above_measured_percent": 1.9}, {"method": "revPBE+D3", "program": "our DFT code", "values": {"formation energy": -1.465}, "volume_above_measured_percent": 2.4, "vCPU_hours": 0.15, "longest_run": "Our DFT code, revPBE+D3 single point (28 atoms, 48 k-points, spin-polarised): 14 s on 4 vCPUs (AMD EPYC)"}, {"method": "rVV10", "program": "VASP 6.6.1", "values": {"formation energy": -1.599}, "volume_above_measured_percent": 3.8}, {"method": "vdW-DF-cx", "program": "VASP 6.6.1", "values": {"formation energy": -1.584}, "volume_above_measured_percent": 0.0}, {"method": "vdW-DF2", "program": "VASP 6.6.1", "values": {"formation energy": -1.608}, "volume_above_measured_percent": 10.4}, {"method": "vdW-DF3-opt2", "program": "VASP 6.6.1", "values": {"formation energy": -1.635}, "volume_above_measured_percent": 1.1}], "meta-GGAs": [{"method": "LAK", "program": "VASP 6.6.1", "values": {"formation energy": -1.685}, "volume_above_measured_percent": 4.6}, {"method": "MS2", "program": "VASP 6.6.1", "values": {"formation energy": -1.575}, "volume_above_measured_percent": 0.9}, {"method": "revTPSS", "program": "VASP 6.6.1", "notes": ["In our tests this functional took one or more elements, which it isn't run on, to energies that seem too low by over 0.1 eV per atom. A compound could do the same."], "values": {"formation energy": -1.518}, "volume_above_measured_percent": 2.3}, {"method": "r²SCAN", "program": "our DFT code", "values": {"formation energy": -1.651, "cohesive energy": 4.63}, "volume_above_measured_percent": 1.1, "vCPU_hours": 0.24, "H100_GPU_hours": 0.0008, "longest_run": "Our DFT code, r²SCAN relaxation (28 atoms, 48 k-points, 6 steps): 33 s on 16 vCPUs (Intel Xeon)"}, {"method": "r²SCAN", "program": "VASP 6.6.1", "values": {"formation energy": -1.634, "cohesive energy": 4.59}, "volume_above_measured_percent": 1.4}, {"method": "r²SCAN+D3", "program": "our DFT code", "values": {"formation energy": -1.676}, "volume_above_measured_percent": -0.7, "vCPU_hours": 0.25, "longest_run": "Our DFT code, r²SCAN+D3 single point with band energies (28 atoms, 48 k-points, bands at 38 k-points): 24 s on 16 vCPUs (Intel Xeon)"}, {"method": "r²SCAN+D4", "program": "our DFT code", "values": {"formation energy": -1.692}, "volume_above_measured_percent": -0.5, "vCPU_hours": 0.19, "longest_run": "Our DFT code, r²SCAN+D4 relaxation (28 atoms, 48 k-points, 9 steps): 11 s on 16 vCPUs (AMD EPYC)"}, {"method": "r²SCAN+rVV10", "program": "our DFT code", "values": {"formation energy": -1.696, "cohesive energy": 4.76}, "volume_above_measured_percent": -1.3, "vCPU_hours": 0.22, "longest_run": "Our DFT code, r²SCAN+rVV10 single point with band energies (28 atoms, 48 k-points, bands at 3 k-points): 17 s on 4 vCPUs (Intel Xeon)"}, {"method": "SCAN", "program": "VASP 6.6.1", "values": {"formation energy": -1.567}, "volume_above_measured_percent": 0.5}, {"method": "r²SCAN+rVV10, corrected for spin–orbit coupling", "program": "our DFT code", "structure_from": "r²SCAN+rVV10", "spin_orbit_shift_from": {"formation energy": "r²SCAN+rVV10+SOC in our DFT code"}, "values": {"formation energy": -1.626}, "vCPU_hours": 0.18, "longest_run": "Our DFT code, r²SCAN+rVV10+SOC single point with band energies (28 atoms, 18 k-points, with a search for the band edges over many further k-points): 21 s on 16 vCPUs (Intel Xeon)"}, {"method": "r²SCAN, corrected for spin–orbit coupling", "program": "our DFT code", "structure_from": "r²SCAN", "spin_orbit_shift_from": {"formation energy": "r²SCAN+SOC in our DFT code"}, "values": {"formation energy": -1.581}, "vCPU_hours": 0.14, "longest_run": "Our DFT code, r²SCAN+SOC single point with band energies (28 atoms, 18 k-points, bands at 8 k-points): 17 s on 16 vCPUs (AMD EPYC)"}], "hybrid functionals": [{"method": "B3LYP", "program": "our DFT code", "values": {"formation energy": -1.591}, "volume_above_measured_percent": 8.1, "vCPU_hours": 0.88, "H100_GPU_hours": 0.0008, "longest_run": "Our DFT code, B3LYP relaxation (28 atoms, 18 k-points, 7 steps): 1.8 min on 16 vCPUs (AMD EPYC)"}, {"method": "HSE06", "program": "our DFT code", "values": {"formation energy": -1.54}, "volume_above_measured_percent": 3.7, "vCPU_hours": 0.64, "H100_GPU_hours": 0.0008, "longest_run": "Our DFT code, HSE06 relaxation (28 atoms, 18 k-points, 6 steps): 66 s on 16 vCPUs (AMD EPYC)"}, {"method": "HSE06+D3", "program": "our DFT code", "values": {"formation energy": -1.571}, "volume_above_measured_percent": -1.3, "vCPU_hours": 0.77, "longest_run": "Our DFT code, HSE06+D3 relaxation (28 atoms, 18 k-points, 7 steps): 67 s on 16 vCPUs (AMD EPYC)"}, {"method": "HSEsol", "program": "our DFT code", "values": {"formation energy": -1.597}, "volume_above_measured_percent": -1.0, "vCPU_hours": 2.1, "H100_GPU_hours": 0.0008, "longest_run": "Our DFT code, HSEsol relaxation (28 atoms, 18 k-points, 8 steps): 5.8 min on 16 vCPUs (AMD EPYC)"}, {"method": "PBE0", "program": "our DFT code", "values": {"formation energy": -1.55}, "volume_above_measured_percent": 3.4, "vCPU_hours": 0.85, "H100_GPU_hours": 0.0008, "longest_run": "Our DFT code, PBE0 relaxation (28 atoms, 18 k-points, 6 steps): 2.0 min on 16 vCPUs (Intel Xeon)"}, {"method": "r²SCAN0", "program": "our DFT code", "values": {"formation energy": -1.646}, "volume_above_measured_percent": 0.0, "vCPU_hours": 0.91, "H100_GPU_hours": 0.0008, "longest_run": "Our DFT code, r²SCAN0 relaxation (28 atoms, 18 k-points, 7 steps): 2.1 min on 16 vCPUs (AMD EPYC)"}, {"method": "r²SCANh", "program": "our DFT code", "values": {"formation energy": -1.649}, "volume_above_measured_percent": 0.6, "vCPU_hours": 0.82, "H100_GPU_hours": 0.0008, "longest_run": "Our DFT code, r²SCANh relaxation (28 atoms, 18 k-points, 8 steps): 1.9 min on 16 vCPUs (AMD EPYC)"}, {"method": "HSE06, corrected for spin–orbit coupling", "program": "our DFT code", "structure_from": "HSE06", "spin_orbit_shift_from": {"formation energy": "r²SCAN+SOC in our DFT code"}, "values": {"formation energy": -1.471}, "vCPU_hours": 0.9, "longest_run": "Our DFT code, HSE06+SOC single point (28 atoms, 18 k-points): 85 s on 32 vCPUs (AMD EPYC)"}]}, "without_a_value": [{"methods": ["AM05 in VASP"], "why": "It ran, and gave no value of this that we count. Its report says: Elemental O couldn't be calculated in AM05, so there is no formation energy."}, {"methods": ["OFR2 in VASP"], "why": "Our set-up doesn't run it."}]}